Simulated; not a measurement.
{"formula": "FeRhSn4", "space_group": "I422", "property": "Bader charges", "method": {"name": "r²SCAN, with Bader's analysis of the density", "program": "our DFT code", "known_error": "In our tests on over 100 crystals, our DFT code's and VASP's mean charges of an element differed by 0.01 e in the median, and by about 0.3 e at most, in perchlorates, where our DFT code's match a calculation with all the electrons."}, "notes": ["A Bader charge is not an oxidation state: in a salt it's usually smaller, and in an alloy it also counts how the atoms share the space.", "Our own script averages the atoms' charges, and gives any maximum of the density on a bond between two like atoms of a non-metal or metalloid to those atoms.", "Electrons between the atoms, as in an electride, count as an atom's unless the density has a maximum there.", "The values leave out spin–orbit coupling.", "The remaining notes are on the crystal's structure and ground state.", "r²SCAN puts the magnetic metals Cr, Fe and Co too low in energy beside many of their compounds, so one that has been made can seem unstable, most of all where that element is among its competing phases. r²SCAN puts grey tin, the reference for Sn, about 0.1 eV per atom too far below white tin, the metal (against the real difference in Mehl et al., arXiv:2010.07168). So a metal's formation energy can be about 0.1 eV too high for each Sn atom, as our fit to measured intermetallics also finds, with a wide scatter. That changes its energy above the hull only where elemental Sn is a competing phase.", "r²SCAN can give a metal moments that are too large, or that the real one lacks, and can choose the wrong order."], "caution": "The crystal's structure or ground state is in some doubt; see the notes after the results.", "values": {"mean_charges_e": {"Fe": 0.09, "Rh": -0.87, "Sn": 0.2}, "mean_basin_volumes_Å3": {"Fe": 13.6, "Rh": 18.9, "Sn": 21.4}}, "structure": {"cell": {"a": 6.582, "c": 5.457}, "sites": [["Fe", "2a", 0, 0, 0], ["Rh", "2b", 0, 0, 0.5], ["Sn", "8j", 0.1607, 0.6607, 0.25]], "relaxed_in": "r²SCAN", "starting_structure": "a calculated one from the Open Quantum Materials Database"}, "ground_state": {"method": "r²SCAN", "program": "our DFT code", "energy_above_hull_meV_per_atom": 129, "magnetic_order": "antiferromagnetic", "kind_of_order_is_decided_in_this_method": false}, "notes_on_the_results": {"notes": ["The remaining notes are on the crystal's structure and ground state.", "The magnetic order is undecided, since the lowest states are too close to rank with confidence."]}, "run_times": {"this_property": ["Our DFT code, r²SCAN single point with Bader charges (12 atoms, 384 k-points, spin-polarised): 65 s on 16 vCPUs (AMD EPYC)."]}}